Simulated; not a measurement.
{"formula": "NiPdCuSn", "space_group": "I-4m2", "property": "plasma frequency and Fermi velocity", "method": {"name": "r²SCAN", "program": "The DFT code and BoltzTraP2 26.3.1", "known_error": "In our tests on 28 metals, its plasma frequencies missed the measured ones by 13% in the median and were mostly too high, most of all in the magnets Fe and FeSn, at 1.7 and 2.6 times the measured."}, "notes": ["BoltzTraP2 interpolated the bands from 301 irreducible k-points. The sums over the Fermi surface are at 300 K, without spin–orbit coupling. The plasma frequency is Drude's, unscreened. All electrons are taken to have one mean free path λ, which isn't calculated. Correlations that make electrons heavier are left out."], "structure": {"cell": {"a": 3.92, "c": 7.385}, "sites": [["Ni", "2a", 0, 0, 0], ["Pd", "2b", 0, 0, 0.5], ["Cu", "2c", 0, 0.5, 0.25], ["Sn", "2d", 0, 0.5, 0.75]], "relaxed_in": "r²SCAN", "starting_structure": "a calculated one from the Alexandria database"}, "values": {"plasma_frequency_eV": 6.61, "rms_fermi_velocity_1e5_m_per_s": 7.7, "resistivity_times_mean_free_path_1e-16_ohm_m2": 9.55, "lowest_plasma_frequency_eV": 5.8, "highest_plasma_frequency_eV": 7.99, "resistivity_times_mean_free_path_along_best_axis_1e-16_ohm_m2": 6.89, "resistivity_times_mean_free_path_along_worst_axis_1e-16_ohm_m2": 11.8}, "ground_state": {"method": "r²SCAN", "program": "dft", "energy_above_hull_meV_per_atom": 53, "magnetic_order": "none"}, "notes_on_the_results": {"notes": ["The plasma frequency is 5.80 eV in the ab plane and 7.99 along c, with a root mean square of 6.61. On their own k-mesh, these sums have 0.40 states per eV and atom at the Fermi level.", "The resistivity times λ is 11.8 × 10⁻¹⁶ Ω m² in the ab plane and 6.89 along c, with a harmonic mean of 9.55."]}, "run_times": {"this_property": ["r²SCAN single point with band energies, 3 runs (4 atoms, 800 k-points): from 11 s (bands at 163 k-points) to 24 s (bands at 320 k-points) on 4 vCPUs (AMD EPYC), summing to 49 s.", "BoltzTraP2, band interpolation and Boltzmann transport, 2 runs (4 atoms, 4 bands): 10 s (163 irreducible k-points) and 11 s (301 irreducible k-points) on 4 vCPUs (AMD EPYC).", "Together these used 4.7 vCPU-minutes."]}}